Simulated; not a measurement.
{"formula": "CeRu2Si2", "space_group": "I4/mmm", "property": "the elastic constants, and the bulk, shear and Young's moduli", "method": {"name": "small strains, starting from the crystal as relaxed in r²SCAN", "program": "our DFT code", "run_in": "r²SCAN", "as_run": ["Our DFT code strained the relaxed crystal, in r²SCAN."], "in_general": "The cell is strained slightly along each independent direction, its atoms are relaxed, and the elastic constants are read from the stresses, in the ground state's own method and magnetic order. The moduli are Hill's means for a dense polycrystal at 0 K. They say how a perfect crystal gives at first, and nothing of when it yields or breaks. Our DFT code, VASP or ABINIT gives the forces and stresses, and our own scripts fit the constants to them. Outside our DFT code they also relax the atoms, and they correct VASP's stress for its cutoff."}, "notes": ["Our DFT code strained the relaxed crystal, in r²SCAN."], "caution": "Some of these results are doubtful; see the notes after them.", "structure": {"cell": {"a": 4.201, "c": 9.72}, "sites": [["Ce", "2a", 0, 0, 0], ["Ru", "4d", 0, 0.5, 0.25], ["Si", "4e", 0, 0, 0.3644]], "relaxed_in": "r²SCAN", "starting_structure": "a measured one from the Crystallography Open Database"}, "values": {"bulk_modulus_in_GPa": null, "shear_modulus_in_GPa": null, "Young's_modulus_in_GPa": null}, "notes_on_the_results": {"notes": ["Stiffness: no reliable result. The energy jumps in a strained cell, as it does where the electrons end in another state, so the stresses give no reliable elastic constants.", "A linear fit to the stresses all the same gives, in GPa, C₁₁ = 258, C₁₂ = 121, C₁₃ = 72.3, C₃₃ = 215, C₄₄ = 76.7, C₆₆ = 123 (atoms relaxed under strains of about 2%, x along a and y in the plane of a and b). Hill's mean of those gives a bulk modulus of 138 GPa and a shear modulus of 84.5 GPa. These numbers may be far off, and don't count as results."]}, "run_times": {"this_calculation": ["Our DFT code, r²SCAN relaxation in a fixed cell for the elastic constants, 5 runs (5 atoms, 16×16×16 k-mesh, spin-polarised): from 2.0 min (2 steps) to 6.8 min (5 steps) on 16 vCPUs (AMD EPYC), summing to 23 min."]}}